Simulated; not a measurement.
{"formula": "Ca2TiO4", "space_group": "Pnma", "property": "point defect", "of": {"defect": "La on Ca's site", "site": ["Ca", "4c", 0.2223, 0.25, 0.4929]}, "method": {"name": "r²SCAN supercell at one k-point, searched from several starting structures in PBEsol, relaxed in VASP, given its energies by single points in our DFT code, corrected for its size, and set against HSE06's band edges", "program": "VASP 6.6.1 for the supercells' structures, with our DFT code for their energies, our DFT code for the band edges and the permittivity, our DFT code for the search for higher spins, and pydefect 0.10.1 for the correction", "known_error": "Twenty donors' levels were 0.15 eV from measured ones on average, but the seven deeper than 0.1 eV were 0.4 off and the worst 1.4; formation energies were 0.5 eV off for Schottky and Frenkel pairs, nearly all in halides, and a like calculation of neutral oxygen vacancies was 0.8 eV off. All those tests but the oxygen vacancies' had VASP's energies for the supercells, and not our DFT code's. For those energies the cells weren't relaxed again in our DFT code, which would usually change the energies only slightly. A capture's relaxation and emission peak are more sensitive to that."}, "notes": ["Only the nearest neighbours are listed, so longer bonds may be left out. In such a compound of Ti, HSE06's gap may be too wide as well as too narrow, and the levels' depths err with it. The edges' error also passes into the formation energies of charged states, and of those with a shallow or localised carrier.", "The remaining notes are on the crystal's structure and ground state.", "In a wide-gap oxide of Ti, V, Nb, Ta, Mo or W, the gap in r²SCAN is typically 0 to 15% below the measured edge of absorption, by our tests."], "structure": {"cell": {"a": 11.356, "b": 6.754, "c": 5.39}, "sites": [["Ca", "4a", 0, 0, 0], ["Ca", "4c", 0.2223, 0.25, 0.4929], ["Ti", "4c", 0.4038, 0.25, 0.9351], ["O", "4c", 0.0479, 0.25, 0.7152], ["O", "4c", 0.4071, 0.25, 0.2755], ["O", "8d", 0.1633, 0.5397, 0.2802]], "relaxed_in": "r²SCAN", "starting_structure": "a guess, made by putting other elements into another crystal's structure, and relaxing or resizing it with learned potentials"}, "values": {"host_band_gap_eV": 5.83, "stable_charges": [1, 0], "further_charges_may_be_stable": true, "transition_levels": [{"charges": "+1/0", "above_valence_band_eV": 4.48, "below_conduction_band_eV": 1.35, "kind": "electron localised at the defect"}], "formation_energy_with_fermi_level_at_valence_band_top_eV": {"+1": -3.77, "0": 0.71, "-1": 7.12}, "formation_energy_with_fermi_level_in_mid_gap_eV": -0.85, "growth_for_these_energies": {"favours_the_defect": "most", "chemical_potentials_from_elements_at_0_K_eV": {"La": -2.63, "Ca": -1.99}, "in_equilibrium_with": ["solid CaO from the Materials Project", "solid Ca₃LaTi₄O₁₂ (structure by analogy)"]}, "unpaired_electrons": {"+1": 0, "0": 1}, "capture_of_a_carrier": {"charge_before": 0, "captures": "hole", "zero_phonon_line_eV": 4.48, "relaxation_energy_eV": 1.25, "mean_phonon_energy_meV": 70, "huang_rhys_factor": 17.9, "classical_barrier_to_nonradiative_capture_eV": 2.08, "emission_peak_if_radiative_eV": 3.23, "emission_width_at_300_K_eV": 0.75}}, "ground_state": {"method": "r²SCAN", "program": "our DFT code", "energy_above_hull_meV_per_atom": 0, "magnetic_order": "none"}, "notes_on_the_results": {"notes": ["Charges from +1 to −1 were calculated, in a supercell of 112 atoms whose images lie 12.7 Å apart. There, at one mean-value k-point, away from Γ, VASP relaxed 13 defect structures with PBEsol, and then, with r²SCAN, the best at each charge that the defect held. A relaxation stops, often at its first step in the second functional, once it is predicted to gain under 4 meV more in the first or 8 meV in the second, and that gain is counted. One that runs out of steps may have up to 50 meV left. The size correction (after Kumagai and Oba) uses a static permittivity of 8.2 to 8.6 by axis. Of two sites it is on the one that is lowest at a charge of +1, by 0.47 eV in PBEsol. Its other charges were started only there, and on another site its levels may differ.", "Aligned by the mean electrostatic potential, HSE06's valence-band top lies 0.69 eV below r²SCAN's, and its conduction-band bottom 0.40 eV above r²SCAN's, whose gap is 4.74 eV with the supercell's settings. Unless it is said below, a deep level stays put while those edges move, so its depth changes by that edge's shift.", "The formation energies and levels are from single points in our DFT code with r²SCAN, at the same k-point, on the structures that VASP relaxed: the perfect cell's and the defect's at charges of +1, 0 and −1, and also as the trapped electron distorts it. The elements' energies are our DFT code's too, as the chemical potentials are. The structures, the spins, the orbitals that decide which states count and the relaxation that follows a capture are VASP's. So are r²SCAN's own gap and band edges above, and the energy by which the perfect crystal traps a carrier, which therefore compares only roughly with the energies here.", "At the level (+1/0) the electron is localised on a single Ti (one with 4 O neighbours). Its energy is taken from the orbital that it fills, in the distorted cell with that orbital empty, since r²SCAN would spread it out, and moves with the conduction-band bottom from r²SCAN to HSE06. It isn't known whether the defect can turn negative, since no starting structure put a second electron into the first one's distortion.", "At a charge of +1, it has 6 O at 2.35 to 2.50 Å, where Ca had 6 O at 2.31 to 2.47 Å. At a charge of 0 the defect has the localised electron. 83% of its orbital is on one Ti. The Ti's 4 bonds to O, of 1.83 Å, lengthen by between 0.04 and 0.14 Å.", "Where a closed shell's last filled and first empty orbitals lay close in energy and were at least partly localised, our DFT code relaxed it in r²SCAN both without spin and as a triplet. For the charge of −1, where they lay 0.31 eV apart, the triplet was then relaxed in VASP too, and there it lies 0.04 eV lower than the closed shell, and so takes its place. So the spin at −1 is unsure in r²SCAN. No state with opposed spins and no net moment was sought.", "At a charge of 0 the defect can capture a hole from the valence-band top, which frees 4.48 eV. The atoms then move, by 2.4 amu^½ Å in mass-weighted distance, and give 1.25 eV to phonons, so the emission peaks at 3.23 eV. Of that relaxation, 0.28 eV is the correction for the cell's size, mostly for the ions' polarisation beyond it. The motion and its forces are only those within the cell. By the forces that set off that motion, the phonons' mean energy is 70 meV, and so the Huang–Rhys factor is 18. That makes the band 0.70 eV wide at half its height in the cold, and 0.75 eV at 300 K. The two states' parabolas cross 2.1 eV up, which is the classical barrier to capture without light. Any error in HSE06's gap passes into these energies. Stiff modes rule the phonons' mean energy, so the Huang–Rhys factor is a lower bound. The hole is taken from its band's edge, though by this method it first traps itself in this crystal, by 0.49 eV, which would lower the zero-phonon line by as much. In our tests in GaN, this method's emission peaks were 0.15 to 0.9 eV too low.", "Where La has a partly filled d or f shell, its levels are less sure, since r²SCAN misplaces such a shell. At a charge of −1 the extra electrons spread widely from each of the search's usual starting structures that settled in PBEsol, whose conduction band lies too low. So four distorted starting structures were relaxed again at a k-point where that band lies 0.19 eV higher. The lowest structure that kept those electrons localised was relaxed in r²SCAN at the usual k-point, and kept them there too.", "By this method an electron also traps itself in the perfect crystal, by 0.63 eV, so no more than the rest of its depth binds it to the defect.", "O₂ is taken as no richer than at 1000 K and 1 bar, and all else is at 0 K. With the Fermi level less than 3.77 eV above the valence-band top its energy is below zero, so it would form until it had pushed the Fermi level back."]}, "run_times": {"this_property": ["Our DFT code, r²SCAN single point (28 atoms, 24 k-points): 15 s on 4 vCPUs (AMD EPYC).", "Our DFT code, HSE06 single point (28 atoms, 18 k-points): 84 s on 16 vCPUs (AMD EPYC).", "Our DFT code, r²SCAN single point with band energies (28 atoms, 64 k-points, bands at 4 k-points): 12 s on 16 vCPUs (AMD EPYC).", "Our DFT code, r²SCAN DFPT Γ-point phonons, permittivity and Born charges with their ground state (28 atoms, 24 k-points, further k-points of its own for the field's response): 58 s on 16 vCPUs (AMD EPYC).", "pydefect, finite-size charge corrections, 22 runs: 2 to 4 s each on 4 vCPUs (AMD EPYC), summing to 66 s.", "Our DFT code, r²SCAN relaxation of a supercell's atoms, to compare its spins (112 atoms, 1 k-point, 3 steps): 3.8 min on 4 vCPUs (Intel Xeon).", "Our DFT code, r²SCAN relaxation of a supercell's atoms, to compare its spins (112 atoms, 1 k-point, spin-polarised, 6 steps): 3.8 min on 16 vCPUs (Intel Xeon).", "Our DFT code, r²SCAN single point, 5 runs (112 atoms, 1 k-point): from 86 s (charged cell) to 3.8 min (spin-polarised) on 4 vCPUs (Intel Xeon), summing to 13 min.", "Our DFT code, r²SCAN single point with band energies (28 atoms, 64 k-points, bands at 14 k-points): 70 s on 4 vCPUs (Intel Xeon).", "Its runs, timed or not, include those on the perfect crystal, and any on an element, but not those behind its hull of competing phases."]}}